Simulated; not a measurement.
{"formula": "ZnS", "space_group": "P3m1", "property": "effective masses", "method": {"name": "r²SCAN without spin–orbit coupling or phonons, as the bare bands' conductivity masses, averaged over each edge's carriers at 300 K", "program": "The DFT code and BoltzTraP2 26.3.1", "known_error": "In our tests against HSE06 with spin–orbit coupling, r²SCAN's mean masses were 8% off for the electrons of 12 semiconductors and 13% off for the holes of nine, which were mostly too light."}, "notes": ["A carrier's mass is the harmonic mean over directions.", "The distance to the next band is the least at one k-point, among the states within 0.1 eV of the edge.", "Spin–orbit coupling splits a degenerate valence top, and can make the holes' density-of-states mass lighter.", "The remaining notes are on the crystal's structure and ground state.", "The gap in r²SCAN is typically 20 to 30% too narrow, by our tests."], "values": {"electron_mass_mₑ": 0.21, "electron_density_of_states_mass_mₑ": 0.2, "effective_density_of_conduction_states_at_300_K_per_cm3": 2.3e+18, "conduction_bottom_at": "Γ", "distance_to_the_next_conduction_band_eV": 0.01, "hole_mass_mₑ": 1.3, "hole_masses_by_direction_mₑ": {"in the ab plane": 1.1, "along c": 1.9}, "hole_density_of_states_mass_mₑ": 1.9, "effective_density_of_valence_states_at_300_K_per_cm3": 6.3e+19, "valence_top_at": "Γ", "distance_to_the_next_valence_band_eV": 0.0}, "measured": ["Measured on ZnS (hexagonal (C6v)): electron mass 0.28 m_e (single crystal).", "Measured on ZnS (phase not stated): electron mass 0.28 m_e (300 K).", "Measured on ZnS (phase not stated): hole mass 0.59 m_e.", "Measured on ZnS (α, P63mc): hole mass 0.5 m_e (in the basal plane).", "Measured on ZnS (wurtzite, P63mc): hole mass 1.4 m_e (along c).", "Measured on ZnS (phase not stated): hole mass 0.58 m_e (300 K, zincblende and wurtzite not distinguished).", "Measured on ZnS (hexagonal): hole mass 1.4 m_e (along c, heavy hole).", "Measured on ZnS (wurtzite, P63mc): hole mass 0.49 m_e (in the basal plane, top valence band (Γ9))."], "structure": {"cell": {"a": 3.81, "c": 62.288}, "sites": [["Zn", "1a", 0, 0, 0], ["Zn", "1a", 0, 0, 0.1001], ["Zn", "1a", 0, 0, 0.2001], ["Zn", "1a", 0, 0, 0.3501], ["Zn", "1a", 0, 0, 0.5001], ["Zn", "1a", 0, 0, 0.6501], ["Zn", "1a", 0, 0, 0.8], ["Zn", "1b", "1/3", "2/3", 0.1501], ["Zn", "1b", "1/3", "2/3", 0.3], ["Zn", "1b", "1/3", "2/3", 0.4001], ["Zn", "1b", "1/3", "2/3", 0.6], ["Zn", "1b", "1/3", "2/3", 0.7001], ["Zn", "1b", "1/3", "2/3", 0.85], ["Zn", "1b", "1/3", "2/3", 0.9501], ["Zn", "1c", "2/3", "1/3", 0.05], ["Zn", "1c", "2/3", "1/3", 0.2501], ["Zn", "1c", "2/3", "1/3", 0.45], ["Zn", "1c", "2/3", "1/3", 0.5501], ["Zn", "1c", "2/3", "1/3", 0.7501], ["Zn", "1c", "2/3", "1/3", 0.9], ["S", "1a", 0, 0, 0.0626], ["S", "1a", 0, 0, 0.1627], ["S", "1a", 0, 0, 0.3125], ["S", "1a", 0, 0, 0.4625], ["S", "1a", 0, 0, 0.6126], ["S", "1a", 0, 0, 0.7626], ["S", "1a", 0, 0, 0.9625], ["S", "1b", "1/3", "2/3", 0.1126], ["S", "1b", "1/3", "2/3", 0.2626], ["S", "1b", "1/3", "2/3", 0.3626], ["S", "1b", "1/3", "2/3", 0.5626], ["S", "1b", "1/3", "2/3", 0.6627], ["S", "1b", "1/3", "2/3", 0.8125], ["S", "1b", "1/3", "2/3", 0.9126], ["S", "1c", "2/3", "1/3", 0.0125], ["S", "1c", "2/3", "1/3", 0.2126], ["S", "1c", "2/3", "1/3", 0.4126], ["S", "1c", "2/3", "1/3", 0.5126], ["S", "1c", "2/3", "1/3", 0.7126], ["S", "1c", "2/3", "1/3", 0.8625]], "relaxed_in": "r²SCAN", "starting_structure": "a measured one from the Crystallography Open Database"}, "ground_state": {"method": "r²SCAN", "program": "dft", "energy_above_hull_meV_per_atom": 0, "magnetic_order": "none"}, "notes_on_the_results": {"notes": ["Two bands meet at the valence top, to within 5 meV."]}, "run_times": {"this_property": ["r²SCAN single point with band energies, 3 runs (40 atoms, 36 k-points): from 90 s (bands at 47 k-points) to 5.1 min (bands at 60 k-points) on 4 vCPUs, summing to 8.1 min.", "r²SCAN single point with band energies (40 atoms, 36 k-points, bands at 34 k-points): 4 s on one H100 GPU.", "r²SCAN single point with band energies, 4 runs (40 atoms, 36 k-points, bands at 160 k-points): 94 s to 4.2 min each on 16 vCPUs, summing to 11 min.", "BoltzTraP2, band interpolation and Boltzmann transport (40 atoms, 29 bands, 133 irreducible k-points): 31 s on 4 vCPUs (AMD EPYC).", "Together these used 3.6 vCPU-hours and 4 s of an H100."]}}